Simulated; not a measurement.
{"formula": "C17H17O5P", "space_group": "P2_1", "property": "point defect", "of": {"defect": "F on O's site", "site": ["O", "2a", 0.1329, 0.656, 0.6017]}, "method": {"name": "HSE06 supercell at one k-point, with the atoms held where r²SCAN+rVV10 left them after a search in PBEsol, and corrected for its size", "program": "VASP 6.6.1, with our DFT code for the band gap and the permittivities, and pydefect 0.10.1 for the correction"}, "notes": ["Only the nearest neighbours are listed, so longer bonds may be left out.", "The remaining notes are on the crystal's structure and ground state.", "In a crystal of molecules, the gap in r²SCAN+rVV10 was typically 35 to 45% narrower than by G₀W₀ in our tests."], "caution": "Some of these results are doubtful; see the notes after them.", "structure": {"cell": {"a": 10.508, "b": 7.091, "c": 10.513, "beta": 104.83}, "sites": [["C", "2a", -0.0013, 0, 0.1122], ["C", "2a", 0.0893, 0.4295, 0.2957], ["C", "2a", 0.2426, 0.234, 0.8383], ["C", "2a", 0.2674, 0.0178, 0.4404], ["C", "2a", 0.2665, 0.0518, 0.5701], ["C", "2a", 0.2988, 0.7681, 0.0264], ["C", "2a", 0.3022, 0.2576, 0.9821], ["C", "2a", 0.322, 0.7712, 0.902], ["C", "2a", 0.3322, 0.1409, 0.375], ["C", "2a", 0.3343, 0.2075, 0.6367], ["C", "2a", 0.3419, 0.2371, 0.7754], ["C", "2a", 0.3977, 0.2979, 0.4401], ["C", "2a", 0.4007, 0.3296, 0.5709], ["C", "2a", 0.4026, 0.7598, 0.1407], ["C", "2a", 0.4471, 0.2674, 0.9987], ["C", "2a", 0.4514, 0.7712, 0.8886], ["C", "2a", 0.4701, 0.2602, 0.8736], ["H", "2a", 0.0604, 0.5194, 0.9882], ["H", "2a", 0.0443, 0.5762, 0.8186], ["H", "2a", 0.0723, 0.709, 0.5241], ["H", "2a", 0.0752, 0.2955, 0.3402], ["H", "2a", 0.0983, 0.0504, 0.1208], ["H", "2a", 0.1012, 0.5277, 0.6061], ["H", "2a", 0.1402, 0.5265, 0.3726], ["H", "2a", 0.1441, 0.4105, 0.2217], ["H", "2a", 0.1984, 0.7693, 0.0355], ["H", "2a", 0.2155, 0.8958, 0.3904], ["H", "2a", 0.2169, 0.9543, 0.6207], ["H", "2a", 0.2403, 0.7717, 0.8148], ["H", "2a", 0.3296, 0.1178, 0.2725], ["H", "2a", 0.3825, 0.7506, 0.2366], ["H", "2a", 0.4468, 0.3962, 0.3893], ["H", "2a", 0.4506, 0.4524, 0.6213], ["H", "2a", 0.4706, 0.7724, 0.792], ["P", "2a", 0.0723, 0.2145, 0.7632], ["O", "2a", -0.0053, 0.2998, 0.8603], ["O", "2a", 0.0335, 0.2998, 0.6299], ["O", "2a", 0.0416, -0.0014, 0.7686], ["O", "2a", 0.1329, 0.656, 0.6017], ["O", "2a", 0.2458, 0.2683, 0.0695]], "relaxed_in": "r²SCAN+rVV10", "starting_structure": "a measured one from the Crystallography Open Database"}, "values": {"host_band_gap_eV": 2.85, "stable_charges": [1, 0], "further_charges_may_be_stable": true, "transition_levels": [{"charges": "+1/0", "above_valence_band_eV": null, "below_conduction_band_eV": null}]}, "ground_state": {"method": "r²SCAN+rVV10", "program": "our DFT code", "energy_above_hull_meV_per_atom": 202, "magnetic_order": "none"}, "notes_on_the_results": {"notes": ["Charges from +1 to −1 were calculated, in a supercell of 160 atoms whose images lie 12.7 Å apart. There, at one mean-value k-point, away from Γ, VASP relaxed ten defect structures with PBEsol, and then, with r²SCAN+rVV10, the best at each charge that the defect held. A relaxation stops, often at its first step in the second functional, once it is predicted to gain under 4 meV more in the first or 8 meV in the second, and that gain is counted. One that runs out of steps may have up to 50 meV left. The size correction (after Kumagai and Oba) uses a static permittivity of 3.1 to 4.1 by axis. One starting structure wasn't calculated, since by its atoms' distances it has an organic phosphoryl fluoride or cyanide, a class that includes chemical weapons or their closest precursors. Other starting structures on the same site may have gone too, and this report's counts of starting structures and sites may still include them. So a lower state or site may have been missed, and that may be the real reason wherever a run is said to have failed. Of two sites it is on the one that is lowest at a charge of +1, by 1.56 eV in PBEsol. Its other charges were started only there, and on another site its levels may differ. Of the five sites that O has, only three were calculated.", "VASP then ran HSE06 on two of the defect's structures and on the perfect cell, with the atoms held. Those are the states that were stable in r²SCAN or might become so, and the hybrid hasn't tested any other charge. The valence-band top is the perfect cell's highest level, moved by r²SCAN's step from its k-point to the true top, and the gap of 2.9 eV is HSE06's by our DFT code.", "As the Fermi level rises through the gap, the defect's charge goes from +1 to 0. (+1/0) isn't settled: at a charge of 0, no state was found that holds its electron, but with a calculated band mass of 13 free-electron masses that would be bound too tightly for a hydrogen-like model. It isn't known whether the defect can turn negative.", "Counting from the valence-band top, the study from r²SCAN+rVV10's energies, in the same gap, has (+1/0) not settled.", "At a charge of +1, it has 2 H at 1.19 to 1.27 Å, where O had 2 H at 0.97 Å, and lies 0.5 Å off the site.", "In HSE06 some of the charge is in a band at a charge of 0, so that state is left out.", "At a charge of +1, HSE06 leaves a force of 0.8 eV/Å, net of any in the perfect cell, on an atom, so that state might gain up to some tenths of an eV by relaxing.", "At a charge of −1 the extra electrons spread widely from each of the search's usual starting structures that settled in PBEsol, whose conduction band lies too low. A DX centre isn't ruled out.", "These further numbers aren't settled. A state at a charge of 0 isn't counted, since some of the charge is in a band. If it is counted, then by HSE06's own states, at +1 and 0, (+1/0) lies 0.61 eV below the conduction-band bottom. The energy of so spread an electron depends on the cell. At its one k-point, the perfect crystal's lowest empty level lies 0.00 eV above the conduction-band bottom, and the electron gains up to 0.09 eV by exchange with itself.", "HSE06 often makes so wide a gap too narrow, by a few tenths of an eV or, in the widest, by over 2 eV, so levels may lie further from one edge or both than is given, and one just inside the true gap may be missed.", "The remaining notes are on the crystal's structure and ground state.", "Its volume ends 8% smaller than in the measured structure from which it began. The calculation leaves out thermal and zero-point expansion."], "on_the_method": {"known_error": "Twenty donors' levels were 0.13 eV from measured ones on average, but the eight deeper than 0.1 eV were 0.3 off and the worst 1.2."}}, "run_times": {"this_property": ["Our DFT code, r²SCAN single point, 2 runs (80 atoms): 11 s (18 k-points) and 44 s (54 k-points) on 16 vCPUs.", "Our DFT code, r²SCAN single point with band energies, 3 runs (80 atoms): from 24 s (24 k-points, bands at 4 k-points) to 85 s (18 k-points, bands at 31 k-points) on 16 vCPUs (Intel Xeon), summing to 2.9 min.", "Our DFT code, HSE06 single point with band energies (80 atoms, 18 k-points, bands at 3 k-points): 5.3 min on 32 vCPUs (Intel Xeon).", "Our DFT code, r²SCAN DFPT Γ-point phonons, permittivity and Born charges with their ground state (80 atoms, 24 k-points, further k-points of its own for the field's response): 15 min on 16 vCPUs (Intel Xeon).", "pydefect, finite-size charge corrections, 10 runs: 1 to 2 s each on 4 vCPUs (AMD EPYC), summing to 11 s.", "Its runs, timed or not, include those on the perfect crystal, and the semilocal search for the defect's structures."]}}